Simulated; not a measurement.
{"formula": "LaMnRuGe2", "space_group": "I-4m2", "property": "magnetic moments under pressure", "method": {"name": "r²SCAN, from cells of slightly less and more volume with the shape and atoms relaxed, at 0 K", "program": "dft", "known_error": "In our tests of r²SCAN on three strongly magnetic metals, the net moment's fall with pressure was within 12% of the measured one in two of them, but three times too small in YFe₂, and in 29 crystals whose d ln m/d ln V was 1 or more, another meta-GGA found no magnetic order in half, and typically differed by a factor of two in the rest."}, "notes": ["The remaining notes are on the crystal's structure and ground state.", "r²SCAN can give a metal moments that are too large, or that the real one lacks, and can choose the wrong order."], "structure": {"cell": {"a": 4.141, "c": 10.987}, "sites": [["La", "2a", 0, 0, 0], ["Mn", "2c", 0, 0.5, 0.25], ["Ru", "2d", 0, 0.5, 0.75], ["Ge", "4e", 0, 0, 0.3752]], "relaxed_in": "r²SCAN", "starting_structure": "a calculated one from the Open Quantum Materials Database"}, "values": {"log_moment_slope_with_log_volume": 0.85, "hydrostatic_bulk_modulus_GPa": 108}, "ground_state": {"method": "r²SCAN", "program": "dft", "energy_above_hull_meV_per_atom": 17, "magnetic_order": "ferromagnetic"}, "notes_on_the_results": {"notes": ["With 2% less and more volume (steps of 0.02 in ln V), and the shape and atoms relaxed, in the same magnetic order, the pressure changes by +2.26 and −2.04 GPa, which is a bulk modulus of 108 GPa. Each 1% of volume changes a by 0.28% and c by 0.44%.", "The integral of the spin density's size, which is 0.91 μB per atom, changes by −1.71% when squeezed and by +1.69% when stretched, so d ln m/d ln V is 0.85. The net moment changes by −0.011 and +0.007 μB per formula unit."]}, "run_times": {"this_property": ["r²SCAN relaxation in a fixed cell, 5 runs (5 atoms, 864 k-points, spin-polarised): from 10 s (1 step) to 19 s (3 steps) on 16 vCPUs (AMD EPYC), summing to 73 s."]}}